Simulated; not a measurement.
{"formula": "CsRbOsF6", "space_group": "P312", "property": "orbital make-up of the electronic states", "method": {"name": "r²SCAN, with Löwdin's projections of the states", "program": "our DFT code", "known_error": "In our tests on 61 crystals, our DFT code and VASP agreed within 0.05 eV on a centre and 1 point on a share nine times in ten, but another choice of orbitals often changes a share by 10 to 60% of itself, and typically moves a centre by 0.1 eV, or by 0.3 for an early metal's d and 0.7 for a metal's p."}, "notes": ["Our DFT code projects the states on free atoms' orbitals, made orthogonal by Löwdin's method, and our own script averages over energy, so counts and shares are approximate.", "A shell's centre is the mean energy of the middle 80% of its filled states, over all its element's atoms, and its marks are the means around their 10% and 90% points. Its count includes its share of the bonds, so a formally empty shell has one too.", "What a shell has below the lowest energy that is counted, as in the 2s bands of N, O and F, is left out, so its count can be short.", "Energies are from the valence-band top, and states are counted down to −12 eV, or −17 for Cs 5p and Rb 4p. A shell may have gaps between its marks, so its centre is a mean and needn't be a level. Weight in a distant band can pull a mark far out, and the centre too.", "The shares of the highest filled and the lowest empty state are means over any states that are degenerate with them. Those within 0.3 eV can differ, since a flatter band nearby can outweigh that state.", "The rest of the states lies in shells that aren't named, such as most elements' outer s, or in no orbital, as between the atoms. Most metals' empty p shells aren't projected on, so their neighbours' counts and shares take in part of that weight.", "The empty d shell of Cs isn't projected on, so the other atoms' shares take in part of that weight.", "These states are calculated without spin–orbit coupling, which would split Cs 5p, Os 5d and Rb 4p.", "The remaining notes are on the crystal's structure and ground state.", "The magnetic orders were compared without spin–orbit coupling, which is strong on Os, and can change which is lowest.", "r²SCAN can choose the wrong magnetic order, or give one to a crystal that really has none."], "caution": "The crystal's structure or ground state is in some doubt; see the notes after the results.", "structure": {"cell": {"a": 6.516, "c": 5.696}, "sites": [["Cs", "1a", 0, 0, 0], ["Rb", "1d", "1/3", "2/3", 0.5], ["Os", "1f", "2/3", "1/3", 0.5], ["F", "6l", 0.4206, 0.0889, 0.6978]], "relaxed_in": "r²SCAN", "starting_structure": "a calculated one from the Alexandria database"}, "values": {"filled_shells": {"Cs 5p": {"electrons_per_atom": 6.0, "centre_eV": -8.48, "lower_mark_eV": -8.7, "upper_mark_eV": -7.2}, "Rb 4p": {"electrons_per_atom": 6.0, "centre_eV": -10.9, "lower_mark_eV": -10.9, "upper_mark_eV": -10.5}, "Os 5d": {"electrons_per_atom": 5.4, "centre_eV": -4.03, "lower_mark_eV": -7.8, "upper_mark_eV": -0.2}, "F 2p": {"electrons_per_atom": 5.6, "centre_eV": -5.62, "lower_mark_eV": -7.6, "upper_mark_eV": -4.3}}, "shares_within_0.3_eV_of_the_valence_band_top_percent": {"Os 5d": 74, "F 2p": 25, "the rest": 2}, "shares_within_0.3_eV_of_the_conduction_band_bottom_percent": {"Os 5d": 77, "F 2p": 21, "the rest": 2}, "shares_of_the_highest_filled_state_percent": {"Os 5d": 74, "F 2p": 25, "the rest": 1}, "shares_of_the_lowest_empty_state_percent": {"Os 5d": 77, "F 2p": 20, "the rest": 3}, "other_spins_edge_below_the_valence_band_top_eV": 0.61, "other_spins_edge_above_the_conduction_band_bottom_eV": 2.15, "top_and_bottom_have_opposite_spins": false}, "ground_state": {"method": "r²SCAN", "program": "our DFT code", "energy_above_hull_meV_per_atom": 67, "magnetic_order": "ferromagnetic", "kind_of_order_is_decided_in_this_method": false}, "notes_on_the_results": {"notes": ["The highest energy at which Cs 5p holds most of the states is −8.46 eV, and the next band begins 0.45 eV above that. The highest energy at which Rb 4p holds most of the states is −10.86 eV, and the next band begins 2.10 eV above that.", "The remaining notes are on the crystal's structure and ground state.", "The magnetic order is undecided, since the lowest states are too close to rank with confidence.", "A distortion to a lower symmetry strains the crystal by up to 0.6% and shifts atoms by up to 0.05 Å, which is averaged out in the structure that is given.", "Without a U, the gap in r²SCAN of a compound with moments on an open d shell can be several times too narrow.", "By the formula's charges, its Os has four 5d electrons, and in an octahedron spin–orbit coupling usually leaves such an ion with no moment (J = 0). So the real crystal may well have no moments on Os, and no order of them. In our tests K₂OsBr₆ and Ba₂YIrO₆ kept their moments even with the coupling, though both are really non-magnetic (Warzanowski et al., doi:10.1103/PhysRevB.108.125120, 2023; and Hammerath et al., arXiv:1707.06027, 2017)."]}, "run_times": {"this_property": ["Our DFT code, r²SCAN single point with density of states (9 atoms, 5×5×5 k-mesh, 10×10×10 k-mesh for the density of states, spin-polarised): 37 s on 16 vCPUs (AMD EPYC)."]}}